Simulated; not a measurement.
{"series": "Binding of CH₃S⁻, to give M(III) with 1 × methanethiolate, at a net charge of +2", "what_changes": "the element M", "about": "These values are gathered from the members' own records, and the series may have further members that aren't given here. A pair of members is compared in the methods that have both. The methods disagree on it if two put it in opposite orders, each by more than any stated margin, and it's otherwise too close to tell if one is within that margin. Signs are counted likewise. A percentage is null where the mean size is within the margin. Agreement between methods doesn't show that they're right.", "quantities": [{"quantity": "log₁₀ K of binding, with 12 outer waters", "methods_and_checks": ["Single points in def2-TZVPD and SMD water, with any CCSD(T) in a local approximation (DLPNO) and near its basis limit, on B3LYP-D4's structures and vibrations of the lowest forms that a learned potential proposed, at 25 °C. Any CCSD(T) has ωB97M-V's outer waters. All methods share their arrangements, which scatter by about 6 kJ/mol a solute, so small differences between members may be chance. Against 553 binding constants that were measured, or follow from measured constants, ωB97M-V's values with 12 outer waters were 2.5 powers of ten off on average (50% of their mean size), with a mean error of +1.8. The other methods' average misses were: PBE0-D3(BJ) 3.3, r²SCAN-D4 2.9, CCSD(T) 2.5 (on 131). Between like-charged cases that differ only in the ion or the ligand, the 2741 changes were off by 67% of their measured mean size, and 92% of the 1754 of a power of ten or more had the right sign. Within one oxidation state, the 2708 changes were off by 67% of their measured mean size, and 92% of the 1736 of a power of ten or more had the right sign. The check of ωB97M-V, whose marks were 2 powers of ten, 50% and 85%, was missed."], "members": [{"member": "Fe", "note": "[Fe(H₂O)₆]³⁺ + CH₃S⁻ ⇌ [Fe(CH₃S)(H₂O)₅]²⁺ + H₂O. Its record lists a doubt.", "ωB97M-V": 9.8, "PBE0-D3(BJ)": 11.0, "r²SCAN-D4": 11.8}, {"member": "Ga", "note": "[Ga(H₂O)₆]³⁺ + CH₃S⁻ ⇌ [Ga(CH₃S)(H₂O)₅]²⁺ + H₂O. Its record lists a doubt.", "ωB97M-V": 7.0, "PBE0-D3(BJ)": 6.9, "r²SCAN-D4": 6.2, "CCSD(T)": 8.7}, {"member": "Ru", "note": "[Ru(H₂O)₆]³⁺ + CH₃S⁻ ⇌ [Ru(CH₃S)(H₂O)₅]²⁺ + H₂O. Its record lists a doubt.", "ωB97M-V": 16.2, "PBE0-D3(BJ)": 18.3, "r²SCAN-D4": 18.2}, {"member": "In", "note": "[In(H₂O)₆]³⁺ + CH₃S⁻ ⇌ [In(CH₃S)(H₂O)₅]²⁺ + H₂O. Its record lists a doubt.", "ωB97M-V": 11.4, "PBE0-D3(BJ)": 11.7, "r²SCAN-D4": 11.3, "CCSD(T)": 12.3}], "agreement": {"margin": 0.5, "all methods": {"on_each_member's_sign": {"agree": 4, "disagree": 0}, "on_each_pair's_order": {"agree": 5, "disagree": 0, "too_close_to_tell": 1}}, "PBE0-D3(BJ) against ωB97M-V": {"on_each_member's_sign": {"agree": 4, "disagree": 0}, "on_each_pair's_order": {"agree": 6, "disagree": 0}, "mean_difference": 0.875, "mean_absolute_difference_as_percent_of_the_mean_size": 8.3, "mean_absolute_difference_in_changes_between_members_as_percent_of_their_mean_size": 25.7}, "r²SCAN-D4 against ωB97M-V": {"on_each_member's_sign": {"agree": 4, "disagree": 0}, "on_each_pair's_order": {"agree": 5, "disagree": 0, "too_close_to_tell": 1}, "mean_difference": 0.775, "mean_absolute_difference_as_percent_of_the_mean_size": 11.0, "mean_absolute_difference_in_changes_between_members_as_percent_of_their_mean_size": 36.0}, "CCSD(T) against ωB97M-V": {"on_each_member's_sign": {"agree": 2, "disagree": 0}, "on_each_pair's_order": {"agree": 1, "disagree": 0}, "mean_difference": 1.3, "mean_absolute_difference_as_percent_of_the_mean_size": 14.1, "mean_absolute_difference_in_changes_between_members_as_percent_of_their_mean_size": 18.2}}}, {"quantity": "log₁₀ K of binding, with no outer waters", "methods_and_checks": ["Single points in def2-TZVPD and SMD water, with any CCSD(T) in a local approximation (DLPNO) and near its basis limit, on B3LYP-D4's structures and vibrations of the lowest forms that a learned potential proposed, at 25 °C. Each species' form was chosen by ωB97M-V, allowing for outer waters, and so needn't be its lowest without them, or in another method. Against 553 binding constants that were measured, or follow from measured constants, ωB97M-V's values with no outer waters were 9.3 powers of ten off on average (185% of their mean size), with a mean error of +9.3. The other methods' average misses were: PBE0-D3(BJ) 10.0, r²SCAN-D4 10.1, LC-ωPBE-D3(BJ) 10.4, CCSD(T) 9.1 (on 188). Between like-charged cases that differ only in the ion or the ligand, the 2741 changes were off by 121% of their measured mean size, and 93% of the 1754 of a power of ten or more had the right sign. Within one oxidation state, the 2708 changes were off by 120% of their measured mean size, and 93% of the 1736 of a power of ten or more had the right sign. The check of ωB97M-V, whose marks were 2 powers of ten, 50% and 85%, was missed."], "members": [{"member": "Fe", "note": "[Fe(H₂O)₆]³⁺ + CH₃S⁻ ⇌ [Fe(CH₃S)(H₂O)₅]²⁺ + H₂O. For [Fe(CH₃S)(H₂O)₅]²⁺: Its CH₃S has a spin population of 0.7 in ωB97M-V, and so is largely a radical. The centre's oxidation state is only formal. Its record lists a doubt.", "ωB97M-V": 28.6, "PBE0-D3(BJ)": 31.3, "r²SCAN-D4": 32.1, "LC-ωPBE-D3(BJ)": 33.4}, {"member": "Ga", "note": "[Ga(H₂O)₆]³⁺ + CH₃S⁻ ⇌ [Ga(CH₃S)(H₂O)₅]²⁺ + H₂O. Its record lists a doubt.", "ωB97M-V": 21.6, "PBE0-D3(BJ)": 23.1, "r²SCAN-D4": 22.0, "LC-ωPBE-D3(BJ)": 23.1, "CCSD(T)": 23.4}, {"member": "Ru", "note": "[Ru(H₂O)₆]³⁺ + CH₃S⁻ ⇌ [Ru(CH₃S)(H₂O)₅]²⁺ + H₂O. Its record lists a doubt.", "ωB97M-V": 35.0, "PBE0-D3(BJ)": 39.2, "r²SCAN-D4": 39.6, "LC-ωPBE-D3(BJ)": 36.2}, {"member": "In", "note": "[In(H₂O)₆]³⁺ + CH₃S⁻ ⇌ [In(CH₃S)(H₂O)₅]²⁺ + H₂O. Its record lists a doubt.", "ωB97M-V": 25.2, "PBE0-D3(BJ)": 27.0, "r²SCAN-D4": 26.3, "LC-ωPBE-D3(BJ)": 26.2, "CCSD(T)": 26.1}], "agreement": {"margin": 0.5, "all methods": {"on_each_member's_sign": {"agree": 4, "disagree": 0}, "on_each_pair's_order": {"agree": 6, "disagree": 0}}, "PBE0-D3(BJ) against ωB97M-V": {"on_each_member's_sign": {"agree": 4, "disagree": 0}, "on_each_pair's_order": {"agree": 6, "disagree": 0}, "mean_difference": 2.55, "mean_absolute_difference_as_percent_of_the_mean_size": 9.2, "mean_absolute_difference_in_changes_between_members_as_percent_of_their_mean_size": 20.6}, "r²SCAN-D4 against ωB97M-V": {"on_each_member's_sign": {"agree": 4, "disagree": 0}, "on_each_pair's_order": {"agree": 6, "disagree": 0}, "mean_difference": 2.4, "mean_absolute_difference_as_percent_of_the_mean_size": 8.7, "mean_absolute_difference_in_changes_between_members_as_percent_of_their_mean_size": 34.4}, "LC-ωPBE-D3(BJ) against ωB97M-V": {"on_each_member's_sign": {"agree": 4, "disagree": 0}, "on_each_pair's_order": {"agree": 6, "disagree": 0}, "mean_difference": 2.12, "mean_absolute_difference_as_percent_of_the_mean_size": 7.7, "mean_absolute_difference_in_changes_between_members_as_percent_of_their_mean_size": 26.8}, "CCSD(T) against ωB97M-V": {"on_each_member's_sign": {"agree": 2, "disagree": 0}, "on_each_pair's_order": {"agree": 1, "disagree": 0}, "mean_difference": 1.35, "mean_absolute_difference_as_percent_of_the_mean_size": 5.8, "mean_absolute_difference_in_changes_between_members_as_percent_of_their_mean_size": 25.0}}}, {"quantity": "the product's shortest bond from the centre to that ligand, in Å", "methods_and_checks": ["B3LYP-D4 in C-PCM water, with no outer waters. Each species' form was chosen by ωB97M-V, allowing for outer waters, and so needn't be its lowest without them, or in another method."], "members": [{"member": "Fe", "note": "In [Fe(CH₃S)(H₂O)₅]²⁺. For [Fe(CH₃S)(H₂O)₅]²⁺: Its CH₃S has a spin population of 0.7 in ωB97M-V, and so is largely a radical. The centre's oxidation state is only formal.", "B3LYP-D4": 2.299}, {"member": "Ga", "note": "In [Ga(CH₃S)(H₂O)₅]²⁺.", "B3LYP-D4": 2.266}, {"member": "Ru", "note": "In [Ru(CH₃S)(H₂O)₅]²⁺.", "B3LYP-D4": 2.225}, {"member": "In", "note": "In [In(CH₃S)(H₂O)₅]²⁺.", "B3LYP-D4": 2.429}]}]}